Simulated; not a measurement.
{"material": "NbPtGe", "space_group": "Pnma (62)", "method": "Plane-wave PAW DFT in our DFT code, on a perfect, fully ordered crystal, which may really be disordered, or stable only at another pressure or temperature. The main method, r²SCAN, relaxed it at 0 K within its space group, and searched its primitive cell for a lower electronic or magnetic state. Its Fermi surface is in r²SCAN, PBEsol, LAK (the meta-GGA of Lebeda, Aschebrock and Kümmel), HSE06 and r²SCAN with spin–orbit coupling, all from that structure and any moments, with no further search. Spin–orbit coupling is left out unless it's named. The interpolated bands were cut into sheets at a row of energies, for a thermal mean at 295 K, and Chambers's formula was summed over the electrons' semiclassical orbits on them, without magnetic breakdown. Except in any section on phonons, the scattering isn't calculated. Every state is assumed to have either the same mean free path λ or the same relaxation time, whose size then cancels from the weak-field Hall coefficient. In LAK and r²SCAN with spin–orbit coupling the sheets are the program's coarser ones, since the run with the usual ones failed. The Hall tensors for assumed scattering in LAK and r²SCAN with spin–orbit coupling, at 295 K, and any bands' parts of them, come instead from further runs, in which our own code summed the weak-field limit of Chambers's formula over the sheets' triangles, with no orbits. Those sheets were cut at the usual accuracy, though in LAK and r²SCAN with spin–orbit coupling without the program's optional refinement.", "definitions": "The Hall tensor R is that of E = (R B) × J, and is negative for electrons. Its mean is a third of its trace. The Hall density is 1/|eR|, from that mean, and counts the carriers only for a single round pocket. ρλ is the resistivity times an equal path, and its mean is that of the mean conductivity. The Hall mobility is the size of the mean R over the mean resistivity, so in an anisotropic metal it mixes directions. It's left out where the anisotropy is extreme, or puts it above the mobility for every choice of axes. The ballistic conductance is per area of the named plane. x lies along a, y in the plane of a and b, and z at right angles to both.", "tests": "Our tests, as shares of a Hall tensor's largest component (or of 0.5e-10 m³/C, if that is more), for assumed scattering: in the main method, finer meshes and sheets moved about 4,000 metals' tensors at 0 K by a median 0.3%, about one in 100 by over 10%, and the worst by 56%. Our own sum over the triangles stands in for the orbits where the usual sheets failed, where ρλ differs over tenfold between directions, or where the tensors at 0 and 295 K lie very far apart. In PBEsol, VASP with BoltzTraP2 repeated 131 cells of up to 8 atoms within a median 2.5% for equal paths and 5% for equal times, though a tenth were over about 20% off, and the worst 73%. The finer settings moved the mean transverse magnetoresistance at 100 T nm by a median 0.3% of itself and up to 20%, where it's over 0.001%. HSE06's k-mesh is twice as coarse as the others', and neither it nor the phonons' meshes were tested.", "lab_check": "Our Hall coefficients missed their lab check, which was fixed beforehand for equal paths. In 15 nonmagnetic compounds at room temperature, two of them silicides and none an aluminide, the main method's differed from the measured ones by a median 59%, with one sign wrong, and 5 of 14 elements' signs were wrong too. For equal times the compounds' differed by 57%, with no sign wrong. With the phonons' own scattering they differed by 39%, with no sign wrong, in the 14 that gave a value. Most of the measurements are of films or were read off figures, and three doubtful ones were left out. Other studies of three of our worst misses, which we looked for only afterwards, differ from those used by up to tenfold and lie nearer to ours, so these figures may overstate our errors up to twofold.", "series": ["Crystals in Pnma with 4 Ge, 4 Pt and 4 X in the primitive cell: Hall coefficients", "Crystals in Pnma with 4 Ge, 4 Nb and 4 X in the primitive cell: Hall coefficients"], "doubts": ["Some of these results are doubtful; see the notes after them."], "with_the_phonons'_scattering": "Its phonons weren't calculated, so its stability is unchecked too.", "Hall_coefficient_at_295_K_for_assumed_scattering_1e-10_m3_C": {"r²SCAN": {"equal_mean_free_paths": {"field along a": -1.69, "field along b": -7.26, "field along c": -2.87, "mean": -3.94}, "equal_relaxation_times": {"field along a": -4.51, "field along b": -7.55, "field along c": -1.57, "mean": -4.54}}, "PBEsol": {"equal_mean_free_paths": {"field along a": -1.76, "field along b": -7.06, "field along c": -2.95, "mean": -3.92}, "equal_relaxation_times": {"field along a": -4.55, "field along b": -7.56, "field along c": -1.91, "mean": -4.67}}, "LAK": {"equal_mean_free_paths": {"field along a": -1.93, "field along b": -7.31, "field along c": -2.76, "mean": -4.0}, "equal_relaxation_times": {"field along a": -4.3, "field along b": -7.27, "field along c": -1.0, "mean": -4.19}}, "HSE06": {"equal_mean_free_paths": {"field along a": -1.61, "field along b": -7.98, "field along c": -3.86, "mean": -4.48}, "equal_relaxation_times": {"field along a": -4.8, "field along b": -7.78, "field along c": -1.77, "mean": -4.78}}, "r²SCAN with spin–orbit coupling": {"equal_mean_free_paths": {"field along a": 0.202, "field along b": -7.72, "field along c": -1.27, "mean": -2.93}, "equal_relaxation_times": {"field along a": -0.445, "field along b": -5.18, "field along c": 3.22, "mean": -0.803}}}, "its_mean_for_equal_paths": {"sign": "All 5 methods with a value have it negative, though they share that assumption.", "range_across_methods_1e-10_m3_C": 1.55, "as_percent_of_their_mean_size": 40.0}, "from_that_mean": {"r²SCAN": {"sign": "as of electrons", "Hall_density_1e22_per_cm3": 1.58, "Hall_density_per_atom": 0.254, "Hall_mobility_for_each_nm_of_path_cm2_V_s": 1.94}, "PBEsol": {"sign": "as of electrons", "Hall_density_1e22_per_cm3": 1.59, "Hall_density_per_atom": 0.255, "Hall_mobility_for_each_nm_of_path_cm2_V_s": 1.94}, "LAK": {"sign": "as of electrons", "Hall_density_1e22_per_cm3": 1.56, "Hall_density_per_atom": 0.25, "Hall_mobility_for_each_nm_of_path_cm2_V_s": 1.95}, "HSE06": {"sign": "as of electrons", "Hall_density_1e22_per_cm3": 1.39, "Hall_density_per_atom": 0.223, "Hall_mobility_for_each_nm_of_path_cm2_V_s": 2.1}, "r²SCAN with spin–orbit coupling": {"sign": "as of electrons", "Hall_density_1e22_per_cm3": 2.13, "Hall_density_per_atom": 0.342, "Hall_mobility_for_each_nm_of_path_cm2_V_s": 1.28}}, "by_band_in_r²SCAN_for_equal_paths": {"about": "The bands near the Fermi level, upwards in energy, but for those with next to no part. Two that a screw axis sticks together on a face of the zone count as one.", "bands": [{"percent_of_the_conductivity": 44.4, "part_of_the_mean_Hall_coefficient_1e-10_m3_C": 4.43}, {"percent_of_the_conductivity": 55.6, "part_of_the_mean_Hall_coefficient_1e-10_m3_C": -8.37}]}, "magnetoresistance": {"about": "The rise of the resistivity in a field, in % and to no finer than 0.001, for equal paths. It depends only on the field times the path. A mean is over fields and currents along x, y and z. These values have no lab check.", "transverse_mean": {"r²SCAN": {"100 T nm": 2.7, "1000 T nm": 76.0}, "PBEsol": {"100 T nm": 2.9, "1000 T nm": 77.0}, "LAK": {"100 T nm": 2.6, "1000 T nm": 74.0}, "HSE06": {"100 T nm": 2.7, "1000 T nm": 77.0}, "r²SCAN with spin–orbit coupling": {"100 T nm": 3.8, "1000 T nm": 89.0}}, "longitudinal_mean": {"r²SCAN": {"100 T nm": 1.8, "1000 T nm": 38.0}, "PBEsol": {"100 T nm": 1.8, "1000 T nm": 37.0}, "LAK": {"100 T nm": 1.8, "1000 T nm": 38.0}, "HSE06": {"100 T nm": 2.0, "1000 T nm": 40.0}, "r²SCAN with spin–orbit coupling": {"100 T nm": 1.5, "1000 T nm": 27.0}}, "in_r²SCAN_at_100_T_nm": {"field along x": {"current along x": 2.1, "current along y": 4.2, "current along z": 1.8}, "field along y": {"current along x": 3.9, "current along y": 2.6, "current along z": 2.0}, "field along z": {"current along x": 2.2, "current along y": 2.3, "current along z": 0.82}}}, "Fermi_surface": {"r²SCAN": {"rho_lambda_1e-16_ohm_m2": {"along a": 20.8, "along b": 22.1, "along c": 18.4, "mean": 20.3}, "mean_speed_1e5_m_s": 3.1, "ballistic_conductance_1e15_S_m2": {"(001)": 0.394, "(100)": 0.366, "(010)": 0.362, "(110)": 0.357, "(101)": 0.38, "(011)": 0.359, "(111)": 0.357}}, "PBEsol": {"rho_lambda_1e-16_ohm_m2": {"along a": 20.8, "along b": 21.5, "along c": 18.7, "mean": 20.3}, "mean_speed_1e5_m_s": 2.84, "ballistic_conductance_1e15_S_m2": {"(001)": 0.391, "(100)": 0.365, "(010)": 0.367, "(110)": 0.363, "(101)": 0.38, "(011)": 0.363, "(111)": 0.361}}, "LAK": {"rho_lambda_1e-16_ohm_m2": {"along a": 21.4, "along b": 22.0, "along c": 18.4, "mean": 20.5}, "mean_speed_1e5_m_s": 3.19, "ballistic_conductance_1e15_S_m2": {"(001)": 0.394, "(100)": 0.36, "(010)": 0.362, "(110)": 0.354, "(101)": 0.375, "(011)": 0.359, "(111)": 0.355}}, "HSE06": {"rho_lambda_1e-16_ohm_m2": {"along a": 21.5, "along b": 23.5, "along c": 19.6, "mean": 21.4}, "mean_speed_1e5_m_s": 3.76, "ballistic_conductance_1e15_S_m2": {"(001)": 0.372, "(100)": 0.356, "(010)": 0.343, "(110)": 0.337, "(101)": 0.361, "(011)": 0.34, "(111)": 0.338}}, "r²SCAN with spin–orbit coupling": {"rho_lambda_1e-16_ohm_m2": {"along a": 23.9, "along b": 25.4, "along c": 20.1, "mean": 22.9}, "mean_speed_1e5_m_s": 2.78, "ballistic_conductance_1e15_S_m2": {"(001)": 0.354, "(100)": 0.321, "(010)": 0.315, "(110)": 0.311, "(101)": 0.337, "(011)": 0.317, "(111)": 0.316}}}, "at_0_K": {"Hall_coefficient_1e-10_m3_C": {"r²SCAN": {"equal_mean_free_paths": {"field along a": -2.53, "field along b": -7.44, "field along c": -3.41, "mean": -4.46}, "equal_relaxation_times": {"field along a": -4.71, "field along b": -7.99, "field along c": -2.73, "mean": -5.14}}}, "largest_change_of_a_component_with_finer_meshes_and_sheets_in_r²SCAN": {"equal_mean_free_paths": {"1e-10_m3_C": 0.024, "percent_of_the_largest_component": 0.3}, "equal_relaxation_times": {"1e-10_m3_C": 0.018, "percent_of_the_largest_component": 0.2}}}, "copper_calculated_likewise": {"Hall_coefficient_at_295_K_1e-10_m3_C": {"with_the_phonons'_scattering": {"r²SCAN": -0.399, "PBEsol": -0.389, "RPBE": -0.477}, "equal_mean_free_paths": {"r²SCAN": -0.357, "PBEsol": -0.358, "LAK": -0.35, "HSE06": -0.375}, "equal_relaxation_times": {"r²SCAN": -0.452, "PBEsol": -0.453, "LAK": -0.444, "HSE06": -0.472}}, "transverse_magnetoresistance_at_100_T_nm_percent": {"r²SCAN": 0.027, "PBEsol": 0.027, "LAK": 0.027, "HSE06": 0.028}}, "structure_in_r²SCAN": {"conventional_cell": {"lengths_A": [6.5207, 3.907, 7.5502], "angles_deg": [90.0, 90.0, 90.0]}, "primitive_vectors_A": [[6.5207, 0.0, 0.0], [0.0, 3.907, 0.0], [0.0, 0.0, 7.5502]], "fractional_sites": [["Nb", 0.0274, 0.25, 0.1644], ["Nb", 0.4726, 0.75, 0.6644], ["Nb", 0.9726, 0.75, 0.8356], ["Nb", 0.5274, 0.25, 0.3356], ["Pt", 0.1539, 0.25, 0.5654], ["Pt", 0.3461, 0.75, 0.0654], ["Pt", 0.8461, 0.75, 0.4346], ["Pt", 0.6539, 0.25, 0.9346], ["Ge", 0.2674, 0.25, 0.8735], ["Ge", 0.2326, 0.75, 0.3735], ["Ge", 0.7326, 0.75, 0.1265], ["Ge", 0.7674, 0.25, 0.6265]]}, "notes_on_the_results": {"doubts": ["In HSE06 the program warned of a possible lower state, with a gap or unpaired spins, though true metals can get that warning too. None was searched for."]}, "run_times": ["r²SCAN relaxation of the crystal, with a search for lower electronic states, in our DFT code (12 atoms): 622 s on 32 vCPUs (Intel Xeon).", "r²SCAN Fermi sheets at 295 K, with their orbits in a magnetic field, in our DFT code (12 atoms): 243 s on 16 vCPUs (AMD EPYC).", "r²SCAN Fermi sheets at 0 K, with their orbits in a magnetic field, in our DFT code, 2 runs (12 atoms): 64 to 80 s each on 16 vCPUs (AMD EPYC 9755, AMD EPYC 9R45).", "PBEsol Fermi sheets at 295 K, with their orbits in a magnetic field, in our DFT code (12 atoms): 221 s on 16 vCPUs (AMD EPYC).", "LAK Fermi sheets at 295 K, with their orbits in a magnetic field, in our DFT code, in which at least one calculation stopped for want of memory: 209 s on 16 vCPUs (AMD EPYC).", "LAK Fermi sheets at 295 K, with their orbits in a magnetic field, in our DFT code (12 atoms): 44 s on 16 vCPUs (AMD EPYC).", "HSE06 Fermi sheets at 295 K, with their orbits in a magnetic field, in our DFT code (12 atoms): 243 s on 16 vCPUs (AMD EPYC 9R45).", "r²SCAN with spin–orbit coupling Fermi sheets at 295 K, with their orbits in a magnetic field, in our DFT code, in which at least one calculation stopped for want of memory: 473 s on 16 vCPUs (AMD EPYC 9755).", "r²SCAN with spin–orbit coupling Fermi sheets at 295 K, with their orbits in a magnetic field, in our DFT code (12 atoms): 184 s on 16 vCPUs (AMD EPYC 9755).", "LAK Fermi sheets at 295 K, for the sum over their triangles, in our DFT code (12 atoms): 42 s on 16 vCPUs (AMD EPYC).", "r²SCAN with spin–orbit coupling Fermi sheets at 295 K, for the sum over their triangles, in our DFT code (12 atoms): 172 s on 16 vCPUs (AMD EPYC)."]}